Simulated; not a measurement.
{"material": "amorphous SiO₂/largely crystalline HfO₂ with an oxide layer of 50% Ca and 50% La, at 3.6×10¹⁴ cations/cm²", "family": "thinner and thicker dipole layers between amorphous silica and largely crystalline hafnia", "design": {"dopant": "Ca", "codopant": "La", "share": 50, "cations": 4}, "added_cations_1e14_per_cm2": {"Ca": 1.81, "La": 1.81}, "method": "Learned potentials made this structure. NEP89 quenched the two films, and PET-MAD relaxed them, and then, with every mass set to 25 u, melted the middle of the stack at 5000 K, held it at 3200 K for 4.5 ps, cooled it to 1400 K in 9 ps and then to 100 K, and relaxed it. r²SCAN at 500 eV (PAW, Γ point, dipole correction) then relaxed it for up to 12 steps, towards 0.12 eV/Å. Atoms tagged 0 stayed where the potentials put them, and those tagged 2 moved as one body. The undoped stacks' and crystalline oxides' values were calculated beforehand in the DFT code, with the same PAW files. A threshold shift is the vacuum step of a blank, which is the same stack with a layer of HfO₂, less this stack's. The blank's layer has as many cations as this one. What HSE06 adds to the blank is taken from a blank with eight. No cell was tested for whether bonds still join the silica to the hafnia.", "check_against_measurements": "At this dose the method failed its check. With La, Al and Y, mean shifts from the blank were 0.165 V off, where predicting no shift gives 0.166, though the three came out in the measured order. From the stack with no layer, which wasn't the check's zero, they were 0.05 V off. The measured values were interpolated or scaled from other doses, and the other elements and quantities are unchecked at this one. No measured shift was compared for Ca. Measured with La alone, in other stacks: −55 mV for each 10¹⁴/cm² (Suarez-Segovia et al., IEEE Electron Device Letters), and −0.35 V from a cap of unknown dose (Sato et al., VLSI Symposium 2008).", "limits": "There is no silicon channel, gate metal or fixed charge, and the layer was put at the interface by hand. The potentials have no explicit long-range electrostatics. PET-MAD's energies favour large dipoles more than r²SCAN's do, so it probably exaggerates differences between layers. The slab's free faces can set its gap. The melt's height is fixed by an assumed volume for each oxide, which the added thickness mostly repeats.", "note": "This is one small glass. Its step scatters from glass to glass by 0.6 to 1.2 V, depending on the layer, so only the mean of many is a prediction. A state's shares are as the DFT code divides it among the atoms, and another division would give other shares.", "zero_of_the_shifts": "The blank only adds HfO₂ to HfO₂, which should shift nothing, yet its vacuum step lies 0.21 ± 0.05 V from that of the stack with no layer, for an unknown cause. So the zero of these shifts is unsure by about that much, and those from the blank were mostly more negative than the measured ones.", "threshold_shift_of_all_cells_V": {"mean": -0.35, "standard_error": 0.078, "cells": 127, "mean_from_the_stack_with_no_layer": -0.136}, "r2SCAN": {"vacuum_step_hafnia_less_silica_eV": -0.369, "slab_gap_eV": 4.262, "highest_filled_state_shares": {"Si": 0.0, "O": 0.95, "Hf": 0.04, "La": 0.0, "Ca": 0.0}, "lowest_empty_state_shares": {"Si": 0.01, "O": 0.44, "Hf": 0.55, "La": 0.0, "Ca": 0.0}, "threshold_shift_V": -1.074, "largest_force_left_eV_per_angstrom": 0.288, "dopants": {"Ca": {"effective_coordination_number": 5.1, "oxygen_bond_angstrom": 2.352, "share_of_its_oxygens_on_Si": 0.67, "share_of_its_oxygens_on_Hf": 0.5}, "La": {"effective_coordination_number": 6.37, "oxygen_bond_angstrom": 2.49, "share_of_its_oxygens_on_Si": 0.69, "share_of_its_oxygens_on_Hf": 0.54}}, "Si_O_Si_bridges": 40, "oxygens_on_one_Si": 15, "O_O_bonds": 0}, "structure_from_the_learned_potentials": {"cell_angstrom": [10.5, 10.5, 28.0], "elements": "Si O O O O O O Si O Si O O Si O Si Si O O O O O O O Si O Si Si Si O Si O O Si O Si O O O Si Si O O O O O O Si Si O O O O O O Si Si O O O O O Si Si O O O O Si O Si O Si Hf O O Hf O O Hf Hf Hf O O Hf O O Hf O O O O O O Hf Hf O O Hf O O O O O O O O Hf O O Hf O O Hf Hf O O Hf O O O O O O Hf O Hf O O O Hf O O O Hf Hf Hf Hf O O O O O Hf Hf O O La O Ca Ca O O La", "tags": "111010101010111010011001010101100011111010010110000111001101001101000001211112221112221121212212111211121112221221221211222121111212212121212222111111111", "positions_angstrom": [[6.934, 3.551, 17.098], [2.636, 9.468, 11.913], [9.645, 5.872, 13.023], [4.388, 4.452, 6.217], [0.769, 7.778, 12.076], [7.135, 4.186, 6.15], [5.049, 10.303, 11.73], [8.097, 5.47, 6.526], [4.327, 3.933, 11.753], [2.338, 1.19, 5.962], [6.297, 1.382, 9.947], [5.652, 2.505, 7.595], [5.816, 6.319, 9.218], [7.592, 4.266, 10.555], [0.349, 3.444, 10.671], [0.326, 8.301, 8.587], [7.203, 9.534, 10.454], [5.387, 7.601, 8.195], [7.51, 8.94, 7.128], [7.134, 1.198, 12.342], [3.918, 6.333, 13.114], [2.685, 3.723, 7.93], [7.8, 0.941, 7.719], [3.176, 2.87, 11.394], [9.202, 10.196, 5.573], [6.448, 0.318, 11.149], [0.176, 9.542, 5.904], [9.812, 7.432, 12.743], [9.549, 5.746, 5.825], [3.686, 0.041, 12.577], [8.568, 7.915, 11.845], [5.148, 8.707, 5.933], [6.307, 1.23, 8.366], [0.181, 9.492, 7.518], [1.228, 9.106, 11.164], [10.144, 4.033, 14.435], [9.409, 8.26, 9.387], [4.945, 6.194, 10.558], [8.584, 5.05, 9.661], [5.132, 10.328, 6.189], [10.127, 4.869, 10.118], [1.743, 5.409, 5.989], [5.978, 4.854, 8.431], [1.776, 3.698, 11.44], [0.517, 6.892, 7.796], [3.318, 2.153, 9.902], [4.819, 5.489, 12.082], [0.481, 6.482, 6.222], [0.49, 7.967, 5.437], [2.345, 2.781, 5.504], [3.814, 0.568, 5.644], [7.379, 6.809, 9.778], [1.505, 8.549, 9.653], [9.835, 2.735, 11.666], [2.765, 4.144, 6.359], [6.256, 7.944, 6.864], [6.23, 5.356, 12.877], [8.201, 10.048, 13.928], [8.501, 5.274, 8.101], [6.038, 8.594, 15.459], [6.557, 0.323, 5.526], [7.849, 10.387, 6.457], [7.352, 0.907, 13.975], [0.169, 10.243, 11.268], [1.267, 0.123, 5.332], [0.795, 2.598, 9.348], [5.297, 0.058, 7.815], [2.272, 2.344, 8.675], [1.971, 1.234, 7.545], [5.749, 4.013, 7.041], [7.004, 6.656, 6.246], [8.128, 8.22, 10.341], [10.022, 2.124, 22.233], [3.335, 1.292, 16.572], [5.313, 0.069, 17.913], [8.998, 5.646, 18.473], [2.944, 0.359, 19.123], [3.624, 3.873, 22.659], [2.182, 7.372, 21.138], [4.772, 5.621, 22.226], [10.03, 5.892, 15.19], [5.609, 2.876, 17.712], [8.434, 2.057, 14.345], [10.02, 5.624, 22.241], [6.022, 5.622, 20.641], [6.064, 0.371, 22.607], [9.598, 2.085, 18.908], [3.187, 3.804, 18.973], [8.872, 7.375, 22.668], [8.614, 9.436, 16.946], [8.876, 0.38, 22.668], [0.737, 9.625, 17.92], [8.873, 3.872, 22.663], [4.771, 9.119, 22.231], [1.611, 7.875, 17.065], [0.772, 9.117, 20.656], [8.146, 7.423, 19.108], [9.765, 2.744, 15.828], [10.316, 7.177, 17.798], [0.815, 3.875, 22.606], [6.077, 0.932, 14.909], [9.805, 4.681, 16.832], [8.245, 2.5, 17.303], [3.3, 9.12, 20.844], [3.788, 10.03, 14.097], [1.497, 9.211, 15.505], [8.062, 8.601, 15.34], [8.551, 2.125, 20.844], [0.816, 0.374, 22.606], [7.437, 7.374, 21.134], [0.437, 1.995, 17.475], [3.624, 7.372, 22.658], [10.023, 9.123, 22.243], [4.077, 5.795, 18.656], [8.55, 9.126, 20.857], [3.296, 5.622, 20.842], [4.841, 10.208, 15.909], [0.778, 2.123, 20.65], [9.313, 3.926, 19.435], [8.681, 0.353, 19.202], [0.77, 5.627, 20.654], [3.303, 2.121, 20.849], [6.065, 3.879, 22.606], [3.982, 2.002, 18.394], [3.624, 0.37, 22.662], [4.307, 9.112, 18.833], [2.595, 7.278, 18.918], [4.048, 5.723, 16.766], [9.809, 8.017, 14.248], [7.438, 0.375, 21.14], [5.234, 7.386, 18.767], [8.549, 5.625, 20.853], [6.064, 7.368, 22.602], [9.408, 8.993, 18.666], [7.435, 3.875, 21.134], [1.5, 0.425, 16.493], [4.771, 2.122, 22.238], [0.493, 1.324, 15.04], [6.025, 2.128, 20.656], [7.188, 4.903, 18.002], [0.814, 7.374, 22.616], [6.025, 9.118, 20.649], [2.186, 3.872, 21.133], [2.187, 0.371, 21.135], [3.192, 1.589, 12.423], [8.104, 6.599, 15.568], [5.66, 6.044, 15.219], [3.535, 8.888, 16.973], [2.438, 7.873, 13.848], [10.148, 0.914, 12.984], [6.832, 4.007, 15.556], [1.378, 6.564, 15.538], [8.133, 3.993, 12.834]]}, "structure_after_r2SCAN": {"cell_angstrom": [10.5, 10.5, 28.0], "elements": "Si O O O O O O Si O Si O O Si O Si Si O O O O O O O Si O Si Si Si O Si O O Si O Si O O O Si Si O O O O O O Si Si O O O O O O Si Si O O O O O Si Si O O O O Si O Si O Si Hf O O Hf O O Hf Hf Hf O O Hf O O Hf O O O O O O Hf Hf O O Hf O O O O O O O O Hf O O Hf O O Hf Hf O O Hf O O O O O O Hf O Hf O O O Hf O O O Hf Hf Hf Hf O O O O O Hf Hf O O La O Ca Ca O O La", "tags": "111010101010111010011001010101100011111010010110000111001101001101000001211112221112221121212212111211121112221221221211222121111212212121212222111111111", "positions_angstrom": [[6.902, 2.932, 16.628], [2.648, 9.254, 11.958], [9.826, 5.414, 12.876], [4.388, 4.452, 6.217], [0.86, 7.465, 11.923], [7.135, 4.186, 6.15], [4.996, 10.186, 11.584], [8.097, 5.47, 6.526], [4.297, 3.779, 11.724], [2.338, 1.19, 5.962], [6.36, 1.26, 9.956], [5.652, 2.505, 7.595], [5.804, 6.302, 9.216], [7.596, 4.136, 10.508], [0.293, 3.416, 10.614], [0.326, 8.301, 8.587], [7.245, 9.354, 10.555], [5.387, 7.601, 8.195], [7.51, 8.94, 7.128], [7.105, 0.949, 12.398], [3.971, 6.11, 13.12], [2.685, 3.723, 7.93], [7.8, 0.941, 7.719], [3.148, 2.714, 11.404], [9.202, 10.196, 5.573], [6.457, 0.158, 11.137], [0.176, 9.542, 5.904], [9.959, 6.992, 12.63], [9.549, 5.746, 5.825], [3.719, -0.167, 12.553], [8.684, 7.498, 11.786], [5.148, 8.707, 5.933], [6.307, 1.23, 8.366], [0.181, 9.492, 7.518], [1.224, 8.933, 11.217], [10.358, 3.478, 14.257], [9.411, 8.229, 9.378], [4.934, 6.103, 10.55], [8.546, 5.01, 9.662], [5.132, 10.328, 6.189], [10.116, 4.857, 10.091], [1.743, 5.409, 5.989], [5.978, 4.854, 8.431], [1.694, 3.455, 11.52], [0.517, 6.892, 7.796], [3.298, 2.072, 9.893], [4.856, 5.324, 12.043], [0.481, 6.482, 6.222], [0.49, 7.967, 5.437], [2.345, 2.781, 5.504], [3.814, 0.568, 5.644], [7.382, 6.714, 9.766], [1.502, 8.587, 9.642], [9.749, 2.594, 11.473], [2.765, 4.144, 6.359], [6.256, 7.944, 6.864], [6.285, 5.147, 12.78], [8.136, 9.414, 13.676], [8.501, 5.274, 8.101], [6.164, 8.038, 15.354], [6.557, 0.323, 5.526], [7.849, 10.387, 6.457], [7.583, 0.385, 13.901], [0.171, 10.044, 11.514], [1.267, 0.123, 5.332], [0.79, 2.625, 9.287], [5.297, 0.058, 7.815], [2.272, 2.344, 8.675], [1.971, 1.234, 7.545], [5.749, 4.013, 7.041], [7.004, 6.656, 6.246], [8.186, 8.07, 10.386], [10.375, 1.36, 22.136], [3.53, 0.677, 16.61], [5.537, -0.587, 17.861], [8.867, 4.972, 18.168], [3.134, -0.393, 18.984], [3.977, 3.109, 22.562], [2.534, 6.608, 21.04], [5.125, 4.857, 22.128], [10.219, 5.356, 15.022], [5.718, 2.272, 17.47], [8.798, 1.426, 14.182], [10.373, 4.86, 22.144], [6.375, 4.858, 20.544], [6.417, -0.393, 22.51], [9.175, 1.342, 18.586], [3.416, 3.064, 18.905], [9.225, 6.611, 22.571], [8.808, 8.81, 16.744], [9.228, -0.384, 22.57], [0.833, 8.946, 17.939], [9.226, 3.108, 22.566], [5.123, 8.355, 22.134], [1.752, 7.276, 17.034], [1.124, 8.353, 20.559], [8.211, 6.71, 18.945], [9.989, 2.197, 15.698], [10.382, 6.511, 17.633], [1.168, 3.111, 22.509], [6.405, 0.386, 14.986], [9.948, 4.075, 16.674], [8.218, 1.891, 16.843], [3.652, 8.356, 20.746], [3.95, 9.809, 14.045], [1.667, 8.755, 15.577], [8.186, 8.039, 15.13], [8.904, 1.361, 20.747], [1.168, -0.39, 22.509], [7.79, 6.61, 21.037], [0.284, 1.279, 17.517], [3.976, 6.608, 22.561], [10.375, 8.359, 22.146], [4.201, 5.044, 18.498], [8.903, 8.362, 20.76], [3.649, 4.858, 20.745], [5.034, 9.693, 15.843], [1.131, 1.359, 20.553], [8.63, 3.175, 19.07], [8.477, -0.434, 19.004], [1.123, 4.862, 20.557], [3.655, 1.357, 20.752], [6.417, 3.114, 22.509], [4.278, 1.272, 18.427], [3.977, -0.394, 22.565], [4.561, 8.364, 18.709], [2.782, 6.56, 18.795], [4.07, 5.004, 16.618], [10.016, 7.523, 14.154], [7.791, -0.389, 21.042], [5.407, 6.605, 18.604], [8.902, 4.861, 20.756], [6.416, 6.604, 22.505], [9.495, 8.272, 18.489], [7.788, 3.111, 21.037], [1.666, -0.105, 16.641], [5.123, 1.358, 22.141], [0.92, 0.94, 15.089], [6.377, 1.364, 20.558], [7.146, 4.409, 17.344], [1.167, 6.61, 22.518], [6.378, 8.354, 20.552], [2.539, 3.108, 21.036], [2.54, -0.393, 21.038], [3.111, 1.382, 12.401], [8.266, 6.019, 15.328], [5.695, 5.595, 15.183], [3.765, 8.212, 16.858], [2.448, 7.586, 13.809], [10.928, 1.255, 12.857], [6.759, 3.339, 15.073], [1.525, 6.083, 15.416], [8.044, 3.57, 12.799]]}, "run_times": ["melt and quench of 2 cells with the learned potential PET-MAD, 64 runs (153 atoms): 2,078 to 5,791 s each on 4 vCPUs (AMD EPYC, Intel Xeon).", "r²SCAN relaxation, 127 runs (153 atoms): 92 to 796 s each on 16 vCPUs (AMD EPYC, Intel Xeon).", "HSE06 single point, 4 runs (153 atoms): 467 to 1,190 s each on 16 vCPUs (AMD EPYC, Intel Xeon)."]}